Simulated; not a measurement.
{"what": "the N 1s, Zr 3d, W 4f and O 1s XPS lines at a defect", "defect": "N in place of O", "place": "1.8 Å from the electrode's outer plane at interface 2", "stack": "orthorhombic Hf₀.₅Zr₀.₅O₂ between W(001) electrodes", "series": ["XPS lines: N in place of O at the interface, for orthorhombic Hf₀.₅Zr₀.₅O₂ between electrodes, by the electrode"], "model": "The clean cell has 258 atoms and an area of 133 Å², with sides of 11.4 and 11.7 Å. It repeats the electrode and the oxide with no vacuum, so it's a shorted capacitor with two interfaces, whose outer planes of metal are 18.3 Å apart. The electrode is 6 atomic planes of bcc W(001). It's strained by +3.0% and −1.2% in the plane, to fit the oxide, which has r²SCAN's lattice. The oxide has its exact formula, with no further oxygen for the electrode. Its interior is polarised across the layers, from interface 2 towards interface 1, and its planes of Hf and Zr alternate. From interface 1 to 2, its planes of 10 cations have 10, 20, 20, 20, 20, 18 and 12 O atoms before, between and after them. At interface 2 the electrode has drawn O outwards, so that the oxide's outer layers there are rebuilt and have O vacancies of their own. The learned potential PET-MAD annealed its faces from 2200 K, with springs that kept the electrode whole and the layers from mixing. r²SCAN took the lowest of 3 such stacks, tried 14 local disturbances on it (none of the last round lowered it by over 0.06 eV), and relaxed its atoms and period. It is one model, and a real interface has many structures.", "method": "XPS binding energies by ΔSCF in VASP 6.6.1, with plane waves to 420 eV and PAW potentials, in the meta-GGA r²SCAN, the meta-GGA LAK and the GGA PBEsol, each self-consistent. A binding energy is the total energy with one core electron taken from one atom, less the ground state's, with the atoms held. The valence electrons relax about the hole. The hole is spherical and has no spin, and the other core electrons are frozen, so there are no multiplets, spin–orbit splittings, satellites or widths. The structures were relaxed beforehand in our DFT code's r²SCAN. The runs have the one k-point (¼, ¼, 0), 0.2 eV of Gaussian smearing and no spin. The electron goes to the Fermi level, so the cell stays neutral. The hole's periodic images are removed by this study's own model of a Gaussian charge between grounded plates, with the oxide's calculated optical permittivity. The metal's electrons screen the hole, partly on its own atom, whose gain is counted in the bands within about 1 eV of the Fermi level. Holes are made only in the metal and within about 5.5 Å of it, since in so small a cell a further one and its images can pull the oxide's conduction band down to the Fermi level. The defect has the lowest form that a search found near its site, from starts that were built by rule or proposed by learned potentials. It's named as it was built, and its bonds show what it became. Only a few of the added and near atoms have a hole. Most near ones were picked for a bond to an added atom or for the largest change of their potential in our DFT code, so they aren't typical. The Fermi level sets its charge. Its own images are removed by that model too, with the static permittivity and a charge that is fitted to the far atoms' levels. The PAW files are Hf_sv_GW, N, O, W_sv_GW and Zr_sv. Where mixing didn't settle, a run went on by direct minimisation, and any error from FEXCP is that first try's.", "known_errors": "Against measurements, this study's HSE06 values (r²SCAN's at metals) were off on average by 0.32 eV (28.4%) in 55 shifts of atoms at interfaces or defects (with the right sign in 50 of the 51 of 0.3 eV or more), 0.33 eV (12.1%) in 16 shifts between layers (with the right sign in 16 of the 16 of 0.3 eV or more) and 0.42 eV (42% of a typical shift of 1 eV) in 38 lines counted from another element's or from a metal's Fermi level. Our marks are 25% with nine right signs in ten for each of the first two groups, and 0.5 eV for the third. By those, the first misses. Without GeO₂'s values, whose miss led us to change Ge's PAW file, the first group was 0.29 eV (26.6%) off, and the first misses. 49 more measured values have no calculated one. A measured peak's assignment to a bonding is itself often inferred, and some were measured on another shell, as Ga's and Ge's 3d. Of the shifts in the first two groups, W's 3 were 0.08 eV (22%) off, too small; O's 12 were 0.50 eV (32.1%) off. As a test of the frozen core, HSE06's shifts between gas molecules were set against all-electron ΔSCF in PySCF: N 1s was, on average over 5 shifts, 0.07 eV (2%) off; Zr 3d was, in one shift, 0.09 eV (4%) too large; W 4f was, in one shift, 0.20 eV (5%) too large; O 1s was, on average over 15 shifts, 0.02 eV (1%) off. The oxide's binding energies include this model's interface dipole, and are probably too high: against 18 measurements, such stacks' barriers for electrons in our DFT code's HSE06 were 0.8 eV off on average (25%) with oxidised interfaces and 1.3 eV (42%) with stoichiometric ones, mostly too low. In r²SCAN, in two stacks on Ru, a 4 × 4 mesh of k-points lowered the metal's line by 0.12 to 0.13 eV, which can be most of a metal atom's shift, and six of the oxide's by up to 0.06 eV (6% of a shift of 1 eV). In four stacks, twice the area moved eight of the oxide's lines by −0.07 to +0.12 eV. It raised most those whose hole draws part of an electron into the oxide, as happens where the barrier is low. ", "notes": ["No value is given where the hole and its periodic images pull an empty level of the oxide down to the Fermi level, and so draw electrons from the metal, which sudden photoemission need not do. That is so in r²SCAN, LAK and PBEsol for Zr128 in the clean stack, Zr122 in the clean stack and Zr126 in the clean stack.", "A hole within 3.5 Å of the metal can take much of an electron from it. Its value is then that of this well-screened state, which lies up to about 1 eV under the poorly screened one, may hold only part of the line's intensity, and doesn't count in a mean line. That is so in r²SCAN, LAK and PBEsol for Zr245 in the clean stack and Zr245 with the defect."], "conventions": "A shift is positive where the binding energy is higher, and counts from a layer's mean line in the clean stack: Zr 3d and O 1s from that of the orthorhombic Hf₀.₅Zr₀.₅O₂ and W 4f from that of the electrode. A mean line is that of the layer's regular inner atoms, with their mean initial state and the mean screening of up to three of them. In the oxide they are those 3 to 5.5 Å from the metal, which screens them more than it would a thick film, and so unevenly that this zero is uncertain by a few tenths of an eV. A shift's initial-state part is that of the core's Kohn–Sham level in the ground state, and its final-state part is the rest, which comes from how the hole is screened. Each binding energy is calculated as a difference from the same line in a gas, and put on an absolute scale by the measured N 1s at 405.56 eV in NH₃ (as given in Huang, J. Chem. Theory Comput., 20, 7990, 2024), W 4f₇/₂ at 37.92 eV in W(CO)₆ (as given in Chen, Lawrence Berkeley Laboratory preprint LBL-11443, 1980) and O 1s at 539.9 eV in H₂O (as given in Huang, J. Chem. Theory Comput., 20, 7990, 2024). A shift uses no measured value. Bader charges are our DFT code's, in r²SCAN, without the hole. Atoms keep their numbers in the clean stack. A depth counts from the plane that divides two layers, which an interface's own atoms can lie on either side of. Added atoms follow the last. A change is an atom's binding energy with the defect, less its own in the clean stack. Places in Å count from the defect's centre, with z across the layers.", "mean_lines_of_the_clean_stack": [{"line": "W 4f", "layer": "electrode", "inner_atoms": 26, "of_which_a_hole_counts_in_the_mean": 1, "shift_eV": "the zero", "W 4f₇/₂ binding energy from the Fermi level, eV": {"r²SCAN": 30.96, "LAK": 31.01, "PBEsol": 31.04}, "standard_deviation_of_their_initial_state_shifts_in_PBEsol_eV": 0.03}, {"line": "Zr 3d", "layer": "orthorhombic Hf₀.₅Zr₀.₅O₂", "inner_atoms": 15, "of_which_a_hole_counts_in_the_mean": 0, "shift_eV": "the zero", "standard_deviation_of_their_initial_state_shifts_in_PBEsol_eV": 0.31}, {"line": "O 1s", "layer": "orthorhombic Hf₀.₅Zr₀.₅O₂", "inner_atoms": 38, "of_which_a_hole_counts_in_the_mean": 3, "shift_eV": "the zero", "O 1s binding energy from the Fermi level, eV": {"r²SCAN": 531.12, "LAK": 531.06, "PBEsol": 531.21}, "standard_deviation_of_their_initial_state_shifts_in_PBEsol_eV": 0.35, "part of the line that is screening by the other layers, in the continuum model, eV": -0.27}], "the_same_atoms_in_the_clean_stack": [{"atom": "Zr245", "place": "2.1 Å into the orthorhombic Hf₀.₅Zr₀.₅O₂ from the electrode's outer plane at interface 2", "bonds_angstrom": {"O235": 2.112, "O258": 2.127, "O249": 2.145, "O253": 2.2, "O257": 2.311, "W15": 3.58}, "bader_charge": 2.35, "Zr 3d binding energy from the Fermi level, less that of gaseous ZrF₄ from the vacuum, eV": {"r²SCAN": -10.24, "LAK": -10.21, "PBEsol": -10.05}, "its_gain_of_electrons_with_the_hole_in_r²SCAN": 0.87}, {"atom": "W1", "place": "in the electrode's outer plane at interface 2", "bonds_angstrom": {"O258": 2.011, "W22": 2.626, "W14": 2.655, "W16": 2.668, "W15": 2.693, "W27": 3.028, "W10": 3.148, "W13": 3.179, "W2": 3.252, "W4": 3.34}, "bader_charge": 0.2, "W 4f shift, eV": {"r²SCAN": -0.17, "LAK": -0.15, "PBEsol": -0.18}, "parts_of_PBEsol's_shift_eV": {"initial_state": 0.01, "final_state": -0.19}, "W 4f₇/₂ binding energy from the Fermi level, eV": {"r²SCAN": 30.8, "LAK": 30.86, "PBEsol": 30.86}}, {"atom": "O235", "place": "4.1 Å into the orthorhombic Hf₀.₅Zr₀.₅O₂ from the electrode's outer plane at interface 2", "bonds_angstrom": {"Hf216": 1.94, "Zr245": 2.112}, "bond_angles_degrees": [152], "bader_charge": -1.29, "O 1s shift, eV": {"r²SCAN": -1.27, "LAK": -1.25, "PBEsol": -1.22}, "parts_of_PBEsol's_shift_eV": {"initial_state": -0.96, "final_state": -0.26}, "O 1s binding energy from the Fermi level, eV": {"r²SCAN": 529.85, "LAK": 529.8, "PBEsol": 529.99}, "its_gain_of_electrons_with_the_hole_in_r²SCAN": -0.02}], "with_the_defect": [{"place": "1.8 Å into the orthorhombic Hf₀.₅Zr₀.₅O₂ from the electrode's outer plane at interface 2", "new_bonds_angstrom": {"W1–N259": 1.9, "Zr245–N259": 2.11, "Zr246–N259": 2.11}, "atoms_with_a_hole": [{"atom": "N259", "which": "added", "place": "1.8 Å into the orthorhombic Hf₀.₅Zr₀.₅O₂ from the electrode's outer plane at interface 2", "bonds_angstrom": {"W1": 1.897, "Zr246": 2.106, "Zr245": 2.111}, "bond_angles_degrees": [104, 107, 149], "bader_charge": -1.54, "N 1s binding energy from the Fermi level, eV": {"r²SCAN": 396.09, "LAK": 396.0, "PBEsol": 396.35}, "its_gain_of_electrons_with_the_hole_in_r²SCAN": 0.0}, {"atom": "Zr245", "which": "bonded to the added N", "place": "2.3 Å into the orthorhombic Hf₀.₅Zr₀.₅O₂ from the electrode's outer plane at interface 2", "bonds_angstrom": {"O235": 1.994, "N259": 2.111, "O249": 2.143, "O253": 2.214, "O257": 2.342}, "bader_charge": 2.47, "Zr 3d binding energy from the Fermi level, less that of gaseous ZrF₄ from the vacuum, eV": {"r²SCAN": -9.78, "LAK": -9.69, "PBEsol": -9.7}, "its_gain_of_electrons_with_the_hole_in_r²SCAN": 0.77, "change_eV": {"r²SCAN": 0.46, "LAK": 0.53, "PBEsol": 0.35}, "parts_of_PBEsol's_change_eV": {"initial_state": 0.22, "final_state": 0.13}}, {"atom": "W1", "which": "bonded to the added N", "place": "in the electrode's outer plane at interface 2", "bonds_angstrom": {"N259": 1.897, "W22": 2.659, "W14": 2.682, "W15": 2.719, "W16": 2.724, "W27": 3.053, "W13": 3.113, "W10": 3.131, "W2": 3.226, "W4": 3.398}, "bader_charge": 0.43, "W 4f shift, eV": {"r²SCAN": 0.0, "LAK": 0.02, "PBEsol": -0.04}, "parts_of_PBEsol's_shift_eV": {"initial_state": 0.07, "final_state": -0.11}, "W 4f₇/₂ binding energy from the Fermi level, eV": {"r²SCAN": 30.97, "LAK": 31.03, "PBEsol": 30.99}, "change_eV": {"r²SCAN": 0.17, "LAK": 0.18, "PBEsol": 0.13}, "parts_of_PBEsol's_change_eV": {"initial_state": 0.06, "final_state": 0.07}}, {"atom": "O235", "which": "2.8 Å from the defect's centre", "place": "4.2 Å into the orthorhombic Hf₀.₅Zr₀.₅O₂ from the electrode's outer plane at interface 2", "bonds_angstrom": {"Hf216": 1.983, "Zr245": 1.994}, "bond_angles_degrees": [153], "bader_charge": -1.29, "O 1s shift, eV": {"r²SCAN": -0.95, "LAK": -0.91, "PBEsol": -0.93}, "parts_of_PBEsol's_shift_eV": {"initial_state": -0.67, "final_state": -0.26}, "O 1s binding energy from the Fermi level, eV": {"r²SCAN": 530.17, "LAK": 530.15, "PBEsol": 530.28}, "its_gain_of_electrons_with_the_hole_in_r²SCAN": -0.01, "change_eV": {"r²SCAN": 0.32, "LAK": 0.35, "PBEsol": 0.29}, "parts_of_PBEsol's_change_eV": {"initial_state": 0.29, "final_state": 0.0}}], "near_atoms_angstrom": {"N259": [0.0, 0.0, 0.0], "W1": [0.02, 0.07, 1.9], "Zr246": [-0.47, 1.94, -0.67], "Zr245": [0.48, -2.0, -0.46], "O235": [0.75, -1.38, -2.34], "O256": [-2.44, 1.45, -0.16], "O253": [-1.65, -2.54, -0.2], "O255": [1.5, 2.67, 0.02], "O236": [0.94, 1.79, -2.32], "O249": [2.59, -1.78, -0.15], "O233": [-2.18, 0.27, -2.58], "W10": [2.57, -1.74, 1.87], "W2": [-2.86, 1.52, 1.75], "W13": [1.75, 2.65, 1.95], "Zr247": [2.82, 2.09, -1.42], "W4": [-1.93, -2.72, 1.86], "Zr241": [-3.71, 0.05, -1.2]}, "PBEsol's initial-state changes of the near atoms' lines, with no hole, eV": {"W1 4f": 0.06, "Zr246 3d": -0.12, "Zr245 3d": 0.22, "O235 1s": 0.29, "O256 1s": -0.06, "O253 1s": -0.01, "O255 1s": -0.01, "O236 1s": 0.0, "O249 1s": 0.04, "O233 1s": 0.03, "W10 4f": 0.04, "W2 4f": 0.0, "W13 4f": 0.05, "Zr247 3d": 0.02, "W4 4f": 0.05, "Zr241 3d": 0.02}}], "agreement_of_the_functionals_on_the_changes": {"margin": 0.1, "all methods": {"on_each_atom's_sign": {"agree": 3, "disagree": 0}, "on_each_pair's_order": {"agree": 2, "disagree": 0, "too_close_to_tell": 1}}, "LAK against r²SCAN": {"on_each_atom's_sign": {"agree": 3, "disagree": 0}, "on_each_pair's_order": {"agree": 3, "disagree": 0}, "mean_difference": 0.0367, "mean_absolute_difference_as_percent_of_the_mean_size": 11.6, "mean_absolute_difference_in_changes_between_atoms_as_percent_of_their_mean_size": 20.7}, "PBEsol against r²SCAN": {"on_each_atom's_sign": {"agree": 3, "disagree": 0}, "on_each_pair's_order": {"agree": 2, "disagree": 0, "too_close_to_tell": 1}, "mean_difference": -0.06, "mean_absolute_difference_as_percent_of_the_mean_size": 18.9, "mean_absolute_difference_in_changes_between_atoms_as_percent_of_their_mean_size": 27.6}}, "median minutes for one hole on 32 CPUs, with each functional starting from the last one's orbitals": {"PBEsol": 15.9, "r²SCAN": 15.4, "LAK": 14.7}, "run_times": ["single points of the ground state in VASP, in PBEsol, then r²SCAN, then LAK, 2 runs (258 atoms): 1,682 to 2,278 s each on 32 vCPUs (AMD EPYC, Intel Xeon).", "single points with a core hole in VASP, in PBEsol, then r²SCAN, then LAK, 14 runs (258 atoms): 1,385 to 5,811 s each on 32 vCPUs (AMD EPYC, Intel Xeon)."]}